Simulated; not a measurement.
{"title": "First ligand exchange, on hydroxylated α-Al₂O₃(0001), with 5.1 terminal OH and 5.1 bridging OH per nm²: TiCl₄ binds at O–H and loses Cl as HCl", "sort": "first ligand exchange", "process": "Steps of this sort occur in a precursor's half-cycle of atomic layer deposition. These molecules and this surface are one of many combinations that were calculated for comparison, and need not be a working process.", "equation": "O–H* + TiCl₄ → O–TiCl₃* + HCl", "notation": "A star marks what is bound to the surface.", "surface": "hydroxylated α-Al₂O₃(0001), with 5.1 terminal OH and 5.1 bridging OH per nm²", "molecules": ["TiCl₄, titanium tetrachloride", "HCl, hydrogen chloride"], "series": [{"series": "on several surfaces: TiCl₄ binds at X–H and loses Cl as HCl", "what_changes": "the surface", "here": "hydroxylated α-Al₂O₃(0001), with 5.1 terminal OH and 5.1 bridging OH per nm²"}, {"series": "on hydroxylated α-Al₂O₃(0001), with 5.1 terminal OH and 5.1 bridging OH per nm²: MCl₄ binds at O–H and loses Cl as HCl", "what_changes": "the central atom M", "here": "Ti"}, {"series": "on hydroxylated α-Al₂O₃(0001), with 5.1 terminal OH and 5.1 bridging OH per nm²: TiL₄ binds at O–H and loses L as HL", "what_changes": "the ligand L", "here": "Cl"}], "method": {"slab": "The slab was cut from the bulk crystal, with 4 Al–O₃–Al layers, of which the lowest is held. Water was split on it, at places that were sought with the learned potential PET-MAD and ranked in r²SCAN+rVV10. Its back has the same ending, which is held too. The cell has r²SCAN+rVV10's own lattice constants. For this record DFT relaxed all but the 56 held atoms of the slab's 182 (Al₅₆H₂₈O₉₈), in a periodic cell of 12.58 by 12.58 Å at 120° (1.37 nm²) that is 30 Å high. Any DFT that went into making the slab beforehand, as for its lattice constants, was done in our DFT code, another plane-wave PAW code.", "dft": "Plane-wave PAW DFT in VASP 6.6.1, with a cutoff of 500 eV, the Γ point alone, Gaussian smearing of 0.01 eV and a dipole correction. Each gas is one molecule in a box, at the same cutoff. The PAW datasets are VASP's Al, Cl_h, H_GW, O_GW_new and Ti_sv_GW, whose projectors are applied in real space on slabs. Structures were converged on r²SCAN+rVV10's own forces, to 0.03 eV/Å unless a doubt says otherwise, by our optimiser, in which a learned potential only chooses the next point. Each energy is then a single point from a fresh start, with its total moment held at a whole number. Where a closed shell on a slab had orbitals that polarise easily, or a narrow gap, a start with opposed moments was tried too, and a triplet if that won, if the gap was narrow or, in r²SCAN+rVV10, if one atom had filled and empty levels close together. A molecule with a small gap was tried at other total moments. Other methods began from r²SCAN+rVV10's moments, and on a slab kept an open shell's total. The lowest state is given, and that search can miss a lower one. The values in HSE06-D3(BJ), rev-vdW-DF2 and RPBE are such single points on r²SCAN+rVV10's structures, and not those methods' own minima or saddles. RPBE has no dispersion term, so can put a state that dispersion binds, as it does a large adsorbed molecule, far too high. Short launches in RPBE start each run, seed its spins, and print the charges of r²SCAN+rVV10's orbitals, which they then hold still. Their energies and forces, of which VASP can warn, aren't used.", "search": "Paths were searched with the potential PET-MAD (PET-MAD-S 1.6, learned from r²SCAN without spin), with D3(BJ) added. From 26 choices of reacting atoms it relaxed 260 poses with the bonds half made, tried to climb from 36 of them to saddles, and drove the bonds from 20 other starts, and found 16 paths, repeats included. The choices were of these sorts: at an OH bonded to one Al, with that group's own hydrogen; at an OH bonded to three Al, with that group's own hydrogen; at an OH bonded to three Al, with the proton of a neighbour, an OH bonded to one Al; at an OH bonded to one Al, with the proton of a neighbour, an OH bonded to three Al; at an O atom bonded to three Al, with the proton of a neighbour, an OH bonded to three Al; at an OH bonded to three Al, with that group's own hydrogen, from a start that also touches an O atom bonded to three Al; at an OH bonded to one Al, with that group's own hydrogen, from a start that also touches an O atom bonded to three Al; at an OH bonded to three Al, with that group's own hydrogen, from a start that also touches an OH bonded to one Al. A second learned potential made 169 further searches for saddles and relaxed 200 poses of the adsorbed gas. 9 of the lowest paths were then tried in DFT. The record gives one that runs downhill from the gas if there is one, and otherwise the lowest, preferring those without side reactions. Each saddle has a negative curvature in DFT, and was followed down on both sides. A lower path, or another reaction altogether, may exist. Any barrier between the gas and the path's start wasn't searched for in DFT.", "zero_point_terms": "They are harmonic, from the vibrations of 8 atoms at and around the reacting bonds, with all the others held. Each is for r²SCAN+rVV10's own states, and needn't suit a method whose value is between others. DFT's are from central differences of 0.03 Å, which soften the turning of an X–H, so that a free H₂'s or HF's reads up to about 200i cm⁻¹. "}, "known_errors": ["This sort of step missed our check against measurements. Against 4 measured apparent activation energies, of silanes with silica's OH and of water with Al–CH₃, with zero-point terms added, r²SCAN+rVV10 was off by 0.27 eV on average (31% of their mean size), and too low in 2. On the same structures the error was 0.26 eV (30%) in HSE06-D3(BJ), 0.28 eV (33%) in rev-vdW-DF2, 0.48 eV (56%) in RPBE. Of 5 differences over 0.3 eV between those cases, r²SCAN+rVV10 had the right sign in 3, and was off by 0.45 eV (55%) on average. One reference was measured in supercritical CO₂, and one is our slope through two measured rates. No barrier of a metal precursor, or on a nitride, was checked. As a rough test of energies, one molecule's ligand exchanges in r²SCAN+rVV10 released this share of a whole cycle's measured heat, which includes the film's condensation: 72% for Al₂O₃. These checks, and any counts of repeated searches, are from calculations in our DFT code, another code. On our DFT code's structures for 81 cases, VASP's barriers and energies differed from that code's by a mean 0.016 eV in r²SCAN+rVV10 (1.4% of their mean size), by 0.009 eV or less in HSE06-D3(BJ) and RPBE (under 1%), and by 0.031 eV in rev-vdW-DF2 (3%). In the 38 quickest of 64 cases that were repeated whole, r²SCAN+rVV10's values differed by a median 0.013 eV (1%). But three of those searches ended with another path or site, and had values up to fourfold, or 1.5 eV, apart.", "In 97 random steps of this kind, searched with one potential, a second search with twice the tries found a path more than 0.1 eV lower, or one with no barrier, in 16, where barriers averaged 0.9 eV. Three slower ones hadn't ended, and neither search can find a mechanism that wasn't among its routes.", "In our DFT code, a finer k-mesh moved barriers and reaction energies by under 0.01 eV on average (under 1%), and by 0.17 eV at most.", "Energies are electronic ones, extrapolated to no smearing, with no zero-point, thermal or entropy terms and no spin–orbit coupling. They hold for this slab and coverage, and the slab's size wasn't varied for this case."], "doubts": ["Some of these results are doubtful; see the notes after them."], "reacting_bonds": {"site_and_mechanism": "at an OH bonded to one Al, with that group's own hydrogen", "bonds_to_form": ["H177–Cl185", "Ti183–O170"], "bonds_to_break": ["O170–H177"], "bonds_free_to_break_or_stay": ["Ti183–Cl185"]}, "outcome": "One saddle was found on the path.", "values": [{"quantity": "barrier", "definition": "The energy of the saddle less that of the adsorbed complex. The path itself starts 0.25 eV above the latter, and no barrier between those two was calculated.", "eV": {"r²SCAN+rVV10": 0.7, "HSE06-D3(BJ)": 0.7, "rev-vdW-DF2": 0.67, "RPBE": 0.57}, "agreement": "The slab's 3 methods with dispersion span 0.03 eV, or 4% of r²SCAN+rVV10's value.", "zero_point_term_to_add_eV": {"r²SCAN+rVV10": -0.06}}, {"quantity": "saddle's energy from the gas", "definition": "The energy of the saddle less that of the reactants apart. It's negative where the saddle lies below the gas's level.", "eV": {"r²SCAN+rVV10": -0.4, "HSE06-D3(BJ)": -0.51, "rev-vdW-DF2": -0.27, "RPBE": 0.8}, "agreement": "The slab's 3 methods with dispersion agree on the sign, and span 0.24 eV, or 60% of r²SCAN+rVV10's value. RPBE, without dispersion, has the opposite sign to r²SCAN+rVV10.", "zero_point_term_to_add_eV": {"r²SCAN+rVV10": -0.02}}, {"quantity": "reverse barrier", "definition": "The energy of the saddle less that of the path's end.", "eV": {"r²SCAN+rVV10": 0.31, "HSE06-D3(BJ)": 0.35, "rev-vdW-DF2": 0.32, "RPBE": 0.3}, "agreement": "The slab's 3 methods with dispersion span 0.04 eV, or 13% of r²SCAN+rVV10's value.", "zero_point_term_to_add_eV": {"r²SCAN+rVV10": 0.03}}, {"quantity": "largest rise", "definition": "Each method's own largest rise from one state to a later one, between the reactants and the products, among the states that it calculated. In r²SCAN+rVV10 it's from the adsorbed complex to the saddle.", "eV": {"r²SCAN+rVV10": 0.7, "HSE06-D3(BJ)": 0.7, "rev-vdW-DF2": 0.67, "RPBE": 0.8}, "agreement": "The slab's 3 methods with dispersion span 0.03 eV, or 4% of r²SCAN+rVV10's value.", "zero_point_term_to_add_eV": {"r²SCAN+rVV10": -0.06}}, {"quantity": "adsorption energy", "definition": "The energy of the adsorbed complex less that of the reactants apart. It's negative where the gas binds, before it reacts. Places near the reacting sites were searched, and DFT also began from the lowest pose of a separate search over the whole face.", "eV": {"r²SCAN+rVV10": -1.1, "HSE06-D3(BJ)": -1.21, "rev-vdW-DF2": -0.94, "RPBE": 0.23}, "agreement": "The slab's 3 methods with dispersion agree on the sign, and span 0.27 eV, or 25% of r²SCAN+rVV10's value. RPBE, without dispersion, has the opposite sign to r²SCAN+rVV10.", "zero_point_term_to_add_eV": {"r²SCAN+rVV10": 0.04}}, {"quantity": "reaction energy", "definition": "The energy of the products apart less that of the reactants apart. It's negative where the step releases energy. The surface after was relaxed from this path's end, and may not be in its lowest form.", "eV": {"r²SCAN+rVV10": -0.47, "HSE06-D3(BJ)": -0.68, "rev-vdW-DF2": -0.42, "RPBE": -0.07}, "agreement": "The slab's 3 methods with dispersion agree on the sign, and span 0.26 eV, or 55% of r²SCAN+rVV10's value. RPBE, without dispersion, has the same sign as r²SCAN+rVV10.", "zero_point_term_to_add_eV": {"r²SCAN+rVV10": -0.1}}, {"quantity": "reaction energy to the lowest product found", "definition": "The same equation's energy, to the lowest product of a separate search over sites and conformers, which a learned potential proposed and DFT relaxed. No path to that product was calculated. This case's series take this value. Its route or site, before it relaxed: at an OH bonded to one Al, with that group's own hydrogen, from a start that also touches an O atom bonded to three Al. In it O134 is bonded to Al160, Al127 and Al126; O171 is bonded to Ti183 and Al160; Ti183 is bonded to O171, Cl186, Cl187 and Cl185. It's the lower of the two in r²SCAN+rVV10, but in RPBE the product of the plain reaction energy lies lower.", "eV": {"r²SCAN+rVV10": -0.53, "HSE06-D3(BJ)": -0.73, "rev-vdW-DF2": -0.44, "RPBE": 0.14}, "agreement": "The slab's 3 methods with dispersion agree on the sign, and span 0.29 eV, or 55% of r²SCAN+rVV10's value. RPBE, without dispersion, has the opposite sign to r²SCAN+rVV10."}, {"quantity": "reaction energy before anything leaves", "definition": "The energy of the path's end less that of the reactants apart.", "eV": {"r²SCAN+rVV10": -0.71, "HSE06-D3(BJ)": -0.87, "rev-vdW-DF2": -0.59, "RPBE": 0.5}, "agreement": "The slab's 3 methods with dispersion agree on the sign, and span 0.28 eV, or 39% of r²SCAN+rVV10's value. RPBE, without dispersion, has the opposite sign to r²SCAN+rVV10.", "zero_point_term_to_add_eV": {"r²SCAN+rVV10": -0.05}}, {"quantity": "desorption energy of what leaves", "definition": "The energy of the products apart less that of the path's end. It includes the surface's relaxation afterwards, and no barrier to it was searched for.", "eV": {"r²SCAN+rVV10": 0.24, "HSE06-D3(BJ)": 0.19, "rev-vdW-DF2": 0.16, "RPBE": -0.57}, "agreement": "The slab's 3 methods with dispersion agree on the sign, and span 0.08 eV, or 33% of r²SCAN+rVV10's value. RPBE, without dispersion, has the opposite sign to r²SCAN+rVV10.", "zero_point_term_to_add_eV": {"r²SCAN+rVV10": -0.06}}], "rate_constants": {"about": "log₁₀ of rates in s⁻¹ over one saddle at one site, by harmonic transition-state theory. Each takes its method's energies, and r²SCAN+rVV10's quantum vibrations of the atoms that the zero-point terms cover, with those under 50 cm⁻¹ raised to that. The spread is that of the methods with dispersion. It isn't the whole error, since tunnelling, other paths, anharmonic motion and the other atoms' entropy are left out. None is given where a barrier is too low for the theory, or from a molecule that the method binds by under 3kT. They haven't been checked against measurements, and aren't rates of growth or etching.", "tables": [{"of": "From the gas over the saddle. It's for a free site and an ideal gas at 1 Torr, and holds while adsorbed molecules mostly desorb again. None is given where they would mostly fill the site.", "rates": [{"celsius": 100, "log10_per_second": {"r²SCAN+rVV10": null, "HSE06-D3(BJ)": null, "rev-vdW-DF2": 3.8, "RPBE": -10.7}}, {"celsius": 200, "log10_per_second": {"r²SCAN+rVV10": 4.4, "HSE06-D3(BJ)": null, "rev-vdW-DF2": 3.0, "RPBE": -8.4}}, {"celsius": 300, "log10_per_second": {"r²SCAN+rVV10": 3.7, "HSE06-D3(BJ)": null, "rev-vdW-DF2": 2.6, "RPBE": -6.9}}, {"celsius": 400, "log10_per_second": {"r²SCAN+rVV10": 3.2, "HSE06-D3(BJ)": 4.1, "rev-vdW-DF2": 2.3, "RPBE": -5.8}, "spread_in_decades": 1.8}]}, {"of": "From the adsorbed complex over the saddle. The molecule can desorb instead, so this doesn't rank gases by how readily they react.", "rates": [{"celsius": 100, "log10_per_second": {"r²SCAN+rVV10": 4.1, "HSE06-D3(BJ)": 4.1, "rev-vdW-DF2": 4.5, "RPBE": null}, "spread_in_decades": 0.4}, {"celsius": 200, "log10_per_second": {"r²SCAN+rVV10": 5.9, "HSE06-D3(BJ)": 6.0, "rev-vdW-DF2": 6.3, "RPBE": null}, "spread_in_decades": 0.4}, {"celsius": 300, "log10_per_second": {"r²SCAN+rVV10": 7.1, "HSE06-D3(BJ)": 7.2, "rev-vdW-DF2": 7.4, "RPBE": null}, "spread_in_decades": 0.3}, {"celsius": 400, "log10_per_second": {"r²SCAN+rVV10": 8.0, "HSE06-D3(BJ)": 8.0, "rev-vdW-DF2": 8.2, "RPBE": null}, "spread_in_decades": 0.2}]}, {"of": "Backwards from the path's end over the saddle. The molecule can desorb instead, so this doesn't rank gases by how readily they react.", "rates": [{"celsius": 100, "log10_per_second": {"r²SCAN+rVV10": 7.3, "HSE06-D3(BJ)": 6.7, "rev-vdW-DF2": 7.2, "RPBE": null}, "spread_in_decades": 0.6}, {"celsius": 200, "log10_per_second": {"r²SCAN+rVV10": 8.2, "HSE06-D3(BJ)": 7.8, "rev-vdW-DF2": null, "RPBE": null}}, {"celsius": 300, "log10_per_second": {"r²SCAN+rVV10": 8.8, "HSE06-D3(BJ)": null, "rev-vdW-DF2": null, "RPBE": null}}, {"celsius": 400, "log10_per_second": {"r²SCAN+rVV10": 9.2, "HSE06-D3(BJ)": null, "rev-vdW-DF2": null, "RPBE": null}}]}]}, "notes": ["HSE06-D3(BJ)'s exact exchange is on VASP's coarser grid (PRECFOCK = Fast). "], "states": {"about": "All of these are r²SCAN+rVV10's, unless a key names another method. An atom's number is its place in the cell, and a bonded neighbour is any atom within about 1.3 times the sum of the covalent radii, which at a saddle can be a mere contact. Energies count from the surface before the step, with any arriving gas far away. An imaginary wavenumber is from DFT's curvature along a direction that the optimiser's model gave, so its size is roughly a lower limit. Stiff vibrations are the harmonic ones above 1300 cm⁻¹, of the atoms around the reacting bonds alone. A slab's gap and edges are those of the whole thin slab at its k-points, surface states and underside included, so they aren't the material's own. Where a molecule has no bound empty level, its LUMO is a state of its box. The dipole is the whole cell's, and is positive where its positive end is on top. Bader's charges are from VASP's smooth valence density, in basins that critic2 found, and in tests lay up to 0.23 e from those of our DFT code (about 6% of Si's, and 10% of H's). ", "in_order": [{"state": "the surface before the step", "is": "a minimum", "lengths_Å": {"O170–H177": 0.96}, "stiff_vibrations_per_cm": [3880], "bonded_neighbours_Å": {"O170": "H177 0.96, Al155 1.70", "H177": "O170 0.96"}, "bader_charges_e": {"O170": -1.45, "H177": 0.63}, "gap_eV": {"r²SCAN+rVV10": 5.72, "HSE06-D3(BJ)": 6.73}, "band_edges_from_the_vacuum_eV": {"r²SCAN+rVV10": {"highest_filled": -7.48, "lowest_empty": -1.76}, "HSE06-D3(BJ)": {"highest_filled": -8.36, "lowest_empty": -1.63}}, "dipole_e_Å": -0.02}, {"state": "the arriving gas", "is": "a molecule of TiCl₄", "lengths_Å": {"Ti183–Cl185": 2.17}, "bonded_neighbours_Å": {"Ti183": "Cl187 2.17, Cl186 2.17, Cl184 2.17, Cl185 2.17", "Cl185": "Ti183 2.17"}, "bader_charges_e": {"Ti183": 2.01, "Cl185": -0.5}, "homo_lumo_gap_eV": {"r²SCAN+rVV10": 4.08, "HSE06-D3(BJ)": 5.12}}, {"state": "the adsorbed complex", "is": "a minimum off the path, the lowest that was found with the gas whole, which may lie at another site", "energy_eV": -1.1, "lengths_Å": {"Ti183–Cl185": 2.18, "Ti183–O170": 1.91, "Cl186–Al155": 2.36}, "stiff_vibrations_per_cm": [3301], "bonded_neighbours_Å": {"Al155": "O141 1.74, O136 1.79, O151 1.89, O170 1.94, Cl186 2.36", "O170": "H177 0.99, Ti183 1.91, Al155 1.94", "Ti183": "O170 1.91, Cl185 2.18, Cl184 2.20, Cl187 2.21, Cl186 2.56", "Cl185": "Ti183 2.18", "Cl186": "Al155 2.36, Ti183 2.56"}, "bader_charges_e": {"Al155": 2.49, "O170": -1.37, "Ti183": 2.1, "Cl185": -0.5, "Cl186": -0.74, "sum over the atoms from the gas": -0.18}, "gap_eV": {"r²SCAN+rVV10": 2.81, "HSE06-D3(BJ)": 4.1}, "dipole_e_Å": -0.16, "other_bonds_since_the_reactants": "Al155–Cl186 formed"}, {"state": "the path's start", "is": "a minimum", "energy_eV": -0.85, "lengths_Å": {"H177–Cl185": 2.28, "Ti183–O170": 2.05, "O170–H177": 0.97, "Ti183–Cl185": 2.27}}, {"state": "the saddle", "is": "a saddle", "energy_eV": -0.4, "lengths_Å": {"H177–Cl185": 1.75, "Ti183–O170": 1.88, "O170–H177": 1.07, "Ti183–Cl185": 3.0}, "angles_deg": {"O170–H177–Cl185": 155, "Ti183–Cl185–H177": 47, "H177–O170–Ti183": 93, "Cl185–Ti183–O170": 64}, "stiff_vibrations_per_cm": [2103], "bonded_neighbours_Å": {"O170": "H177 1.07, Al155 1.79, Ti183 1.88", "H177": "O170 1.07", "Ti183": "O170 1.88, Cl187 2.17, Cl186 2.17, Cl184 2.18", "Cl185": "none"}, "bader_charges_e": {"O170": -1.37, "H177": 0.62, "Ti183": 2.09, "Cl185": -0.7}, "gap_eV": {"r²SCAN+rVV10": 2.47, "HSE06-D3(BJ)": 3.76}, "dipole_e_Å": -0.14}, {"state": "the path's end", "is": "a minimum", "energy_eV": -0.71, "lengths_Å": {"H177–Cl185": 1.32, "Ti183–O170": 1.76, "O170–H177": 1.78, "Ti183–Cl185": 3.81}, "stiff_vibrations_per_cm": [2442], "bonded_neighbours_Å": {"O170": "Ti183 1.76, Al155 1.76", "H177": "Cl185 1.32", "Ti183": "O170 1.76, Cl187 2.19, Cl184 2.19, Cl186 2.19", "Cl185": "H177 1.32"}, "bader_charges_e": {"O170": -1.28, "H177": 0.39, "Ti183": 2.08, "Cl185": -0.4}, "gap_eV": {"r²SCAN+rVV10": 3.27, "HSE06-D3(BJ)": 4.6}, "dipole_e_Å": -0.13}, {"state": "the surface after the step", "is": "a minimum", "lengths_Å": {"Ti183–O170": 1.72}, "bonded_neighbours_Å": {"O170": "Ti183 1.72, Al155 1.74", "Ti183": "O170 1.72, Cl186 2.19, Cl184 2.21, Cl187 2.22"}, "bader_charges_e": {"O170": -1.25, "Ti183": 2.09}, "gap_eV": {"r²SCAN+rVV10": 3.63, "HSE06-D3(BJ)": 4.96}, "band_edges_from_the_vacuum_eV": {"r²SCAN+rVV10": {"highest_filled": -7.87, "lowest_empty": -4.24}, "HSE06-D3(BJ)": {"highest_filled": -8.75, "lowest_empty": -3.79}}, "dipole_e_Å": -0.36}, {"state": "the leaving gas", "is": "a molecule of HCl", "lengths_Å": {"H177–Cl185": 1.28}, "stiff_vibrations_per_cm": [2970], "bonded_neighbours_Å": {"H177": "Cl185 1.28", "Cl185": "H177 1.28"}, "bader_charges_e": {"H177": 0.28, "Cl185": -0.28}, "homo_lumo_gap_eV": {"r²SCAN+rVV10": 7.8, "HSE06-D3(BJ)": 8.31}}]}, "structures": {"about": "Positions in Å of the reacting groups and the atoms that hold them, with the vacuum along +z. The slab is periodic in its plane, so two bonded atoms may be printed a cell apart. The minima and saddles are r²SCAN+rVV10's.", "the path's start": "Al155 9.13 4.16 16.03; O170 9.44 4.06 17.79; H177 10.40 3.97 17.93; Ti183 8.72 3.38 19.59; Cl184 6.73 3.54 18.36; Cl185 10.93 3.03 19.95; Cl186 8.07 1.51 20.51; Cl187 8.34 5.02 20.97", "the saddle": "Al155 9.08 4.14 15.97; O170 9.36 3.92 17.73; H177 10.13 3.19 17.79; Ti183 9.15 4.03 19.60; Cl184 7.61 5.57 19.58; Cl185 11.21 2.08 18.61; Cl186 8.24 2.32 20.58; Cl187 10.79 4.93 20.70", "the path's end": "Al155 9.09 4.14 16.04; O170 9.15 4.06 17.80; H177 10.32 2.78 18.17; Ti183 8.69 4.64 19.40; Cl184 7.24 6.27 19.16; Cl185 11.26 1.95 18.58; Cl186 7.83 2.96 20.51; Cl187 10.49 5.38 20.38"}, "notes_on_the_results": {"doubts": ["Another proposed path, which might be lower, came to nothing in DFT. It reacted in another way first."]}, "run_times": ["search for the step's paths with the learned potential PET-MAD and D3(BJ) (187 atoms): 8,428 s on 16 vCPUs (AMD EPYC).", "first guesses at the step's saddles with the learned potential PET-MAD and D3(BJ) (187 atoms): 807 s on 16 vCPUs (AMD EPYC).", "searches for saddles and their ends with a learned potential, and not DFT, 3 runs (187 atoms): 35 to 467 s each on one shared H100.", "turning groups about their bonds, with no energies: 3 s on 4 vCPUs (AMD EPYC).", "relaxations with a learned potential, and not DFT, 2 runs (185 to 187 atoms): 29 to 51 s each on one shared H100.", "checks of the proposed structures with the learned potential PET-MAD and D3(BJ), 2 runs (187 atoms): 40 to 2,707 s each on 8 vCPUs (AMD EPYC).", "r²SCAN+rVV10 relaxation in VASP, with the learned potential PET-MAD choosing the steps, 11 runs (182 to 187 atoms): 613 to 2,399 s each on 32 vCPUs (AMD EPYC, Intel Xeon).", "r²SCAN+rVV10 single point in VASP, after a rough start in RPBE, 14 runs (182 to 187 atoms): 444 to 811 s each on 32 vCPUs (AMD EPYC, Intel Xeon).", "r²SCAN+rVV10 relaxation of a molecule in VASP, with the learned potential PET-MAD choosing the steps, 2 runs (2 to 5 atoms): 85 to 191 s each on 8 vCPUs (AMD EPYC).", "r²SCAN+rVV10 single point of a molecule in VASP, after a rough start in RPBE, 2 runs (2 to 5 atoms): 108 to 210 s each on 8 vCPUs (AMD EPYC).", "r²SCAN+rVV10 search for saddles and their ends in VASP, with the learned potential PET-MAD choosing the steps (187 atoms): 36,606 s on 32 vCPUs (Intel Xeon).", "search for the lowest product with the learned potential PET-MAD and D3(BJ) (187 atoms): 541 s on 16 vCPUs (AMD EPYC).", "relaxations with the learned potential PET-MAD and D3(BJ) (185 atoms): 292 s on 16 vCPUs (AMD EPYC).", "rev-vdW-DF2 single point in VASP, after a rough start in RPBE, 6 runs (182 to 187 atoms): 324 to 537 s each on 16 vCPUs (AMD EPYC, Intel Xeon).", "RPBE single point in VASP, after a rough start in RPBE, 6 runs (182 to 187 atoms): 294 to 472 s each on 16 vCPUs (AMD EPYC, Intel Xeon).", "HSE06-D3(BJ) single point in VASP, after a rough start in RPBE, 6 runs (182 to 187 atoms): 885 to 4,035 s each on 32 vCPUs (AMD EPYC, Intel Xeon).", "rev-vdW-DF2 single point of a molecule in VASP, after a rough start in RPBE, 2 runs (2 to 5 atoms): 34 to 841 s each on 8 vCPUs (AMD EPYC).", "RPBE single point of a molecule in VASP, after a rough start in RPBE, 2 runs (2 to 5 atoms): 15 to 155 s each on 8 vCPUs (AMD EPYC, Intel Xeon).", "HSE06-D3(BJ) single point of a molecule in VASP, after a rough start in RPBE, 2 runs (2 to 5 atoms): 18 to 67 s each on 8 vCPUs (AMD EPYC, Intel Xeon).", "r²SCAN+rVV10 force constants by finite differences in VASP, 5 runs (182 to 187 atoms): 2,528 to 11,413 s each on 32 vCPUs (AMD EPYC, Intel Xeon).", "r²SCAN+rVV10 force constants by finite differences in VASP, 2 runs (2 to 5 atoms): 305 to 1,065 s each on 8 vCPUs (Intel Xeon)."]}